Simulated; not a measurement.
{"formula": "WRh3", "space_group": "P6_3/mmc", "property": "electron–phonon coupling and superconductivity", "method": {"name": "Harmonic phonons and their coupling to the electrons by linear response in r²SCAN, without spin–orbit coupling, and then the isotropic Eliashberg equations, with an assumed μ* of 0.13, the conventional value (arXiv:cond-mat/9604124), which we take at the phonons' root mean square energy", "program": "dft", "known_error": "In our tests on 39 superconductors it gave 0.3 to 5.5 times the measured transition temperature, and typically 1.3 times, on 20 its λ was typically 1.5 times the value inferred from experiment, and a few metals that hardly superconduct, or don't, got transitions of up to 12 K."}, "notes": ["The mesh of phonons stands for a supercell 13 Å wide. The electrons' smearing of 0.4 eV, with which the phonons were calculated, can hide a weak charge-density wave. For the sums over the Fermi surface, the phonons and their coupling were interpolated onto a much denser mesh.", "Spin–orbit coupling is left out, which may matter with W.", "Our own script gets the gap at 0 K, which is Δ and not 2Δ, from the isotropic transition by Mitrović's fit, the coherence length from that gap, and the penetration depth from λ and the plasma energy, as means over directions for a crystal without defects."], "caution": "Some of these results are doubtful; see the notes after them.", "values": {"electron_phonon_coupling_lambda": 0.41, "lambda_by_the_element_that_moves": {"W": 0.09, "Rh": 0.32}, "three_lowest_branches_share_of_lambda_percent": 12, "most_strongly_coupled_share_of_the_zone_that_gives_half_of_lambda_percent": 47, "superconducting_temperature_K": 0.49, "superconducting_temperature_at_other_mu_star_K": {"0.10": 1.1, "0.16": 0.16}, "superconducting_temperature_anisotropic_K": 0.6, "superconducting_temperature_by_mcmillans_formula_K": 0.54, "superconducting_temperature_by_allen_and_dynes_formula_K": 0.55, "superconducting_gap_meV": 0.074, "london_penetration_depth_nm": 52, "coherence_length_nm": 760, "sommerfeld_coefficient_with_phonon_enhancement_mJ_per_K2_per_mol_of_formula_units": 10, "states_of_both_spins_at_fermi_level_per_eV_per_atom": 0.78, "plasma_energy_eV": 4.5, "root_mean_square_fermi_speed_1e6_m_per_s": 0.38, "coupling_weighted_logarithmic_mean_phonon_energy_meV": 21, "coupling_weighted_root_mean_square_phonon_energy_meV": 22, "lambda_times_mean_square_phonon_energy_meV2": 210, "phonon_energy_below_which_half_of_lambda_lies_meV": 22, "highest_phonon_energy_meV": 33}, "structure": {"cell": {"a": 5.467, "c": 4.34}, "sites": [["W", "2c", "1/3", "2/3", 0.25], ["Rh", "6h", 0.8331, 0.6662, 0.25]], "relaxed_in": "r²SCAN", "starting_structure": "a measured one from the Crystallography Open Database"}, "ground_state": {"method": "r²SCAN", "program": "dft", "energy_above_hull_meV_per_atom": 0, "magnetic_order": "none"}, "notes_on_the_results": {"notes": ["The anisotropic transition temperature is from equations that let the gap vary over the Fermi surface, and follow the density of states away from the Fermi level. At a quarter of that temperature, the middle 90% of the states at the Fermi level have gaps of 0.059 to 0.109 meV, a spread of 57% of their mean. With a transition under 1 K, that spread is unsure, and isn't among the values.", "With an eighth of the points on the mesh for the Fermi surface, λ comes out within 1%, and the transition within 0.1 K. The full mesh's density of states is within 3% of the converged one. The phonons' own mesh wasn't refined. The phonons were calculated directly at none of the wavevectors that would double the primitive cell, so an instability there could be missed."]}, "run_times": {"this_property": ["r²SCAN single point, 2 runs (8 atoms): 6 s (150 k-points) and 12 s (972 k-points) on 4 vCPUs (AMD EPYC).", "r²SCAN relaxation (8 atoms, 441 k-points, 3 steps): 14 s on 4 vCPUs (AMD EPYC).", "r²SCAN DFPT electron–phonon coupling with its ground state, Boltzmann resistivity and Eliashberg equations (8 atoms, 9×9×9 k-mesh, 3×3×3 q-mesh, 20×20×20 fine k- and q-mesh): 7.8 min on 60 vCPUs (Intel Xeon).", "Together these used 7.8 vCPU-hours."]}}